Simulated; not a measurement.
{"formula": "NaCo(SO4)F·2H2O", "space_group": "P2_1/m", "property": "lattice thermal conductivity", "of": {"temperature_K": 600}, "method": {"name": "the phonons' Boltzmann equation with three-phonon, four-phonon and isotope scattering but none by spins, and wave-like tunnelling between branches, on forces from r²SCAN+U", "program": "The DFT code, phono3py 4.13 and FourPhonon 1.3, with our own scripts for the force constants", "known_error": "In our tests near 300 K, some in PBEsol, crystals that were too anharmonic for this method or had imaginary modes came out at 0.3 to 4 times the measured value."}, "notes": ["The forces are those of the antiferromagnetic state that was calculated, at 0 K. Heat that the spins carry is left out, and so is their scattering of phonons. That scattering would lower the lattice's part, above all where the spins are disordered. In our test at 300 K, MnF₂, MnO and MnTe, and NiO and Fe₂O₃ with a U, came out at 0.7 to 1.4 times their measured conductivities, but Cr₂O₃ at 3.4 times.", "An element's sites are numbered in the order in which the structure lists them.", "Wavevectors q are in the reciprocal axes of the conventional cell.", "The remaining notes are on the crystal's structure and ground state.", "In our tests on oxides, the gap in r²SCAN with a U missed measured ones by 0.5 eV on average, and was about as often too wide as too narrow.", "r²SCAN+U can choose the wrong magnetic order, or give one to a crystal that really has none."], "caution": "Some of these results are doubtful; see the notes after them.", "values": {"conductivity_W_per_m_K": null}, "structure": {"cell": {"a": 5.695, "b": 7.279, "c": 7.184, "beta": 113.67}, "sites": [["Na", "2e", 0.3763, 0.25, 0.805], ["Co", "2a", 0, 0, 0], ["H", "4f", 0.2974, 0.5904, 0.3777], ["H", "4f", 0.4244, 0.0715, 0.3065], ["S", "2e", 0.8522, 0.25, 0.3058], ["O", "2e", 0.1159, 0.25, 0.4557], ["O", "2e", 0.6688, 0.25, 0.4093], ["O", "4f", 0.2067, 0.5838, 0.8266], ["O", "4f", 0.3319, 0.5449, 0.2634], ["F", "2e", 0.1423, 0.25, 0.9887]], "relaxed_in": "r²SCAN+U (U = 2.3 eV on Co)", "starting_structure": "a measured one, of the deuterated compound, from the Crystallography Open Database"}, "ground_state": {"method": "r²SCAN+U", "program": "dft", "energy_above_hull_meV_per_atom": 0, "magnetic_order": "antiferromagnetic"}, "notes_on_the_results": {"notes": ["The conductivity isn't settled, since at 600 K the calculated widths of its phonons are on average 30.2% of their frequencies, counting none as over 100%, and we trust this perturbation theory only up to 8%. Without four-phonon scattering, whose calculated rates are unsure once they are so high, the mean width would be 8.7%. The fitted force constants give no imaginary phonon.", "The solution itself came to 1.47 W/(m K), as a mean over directions. That and the figures below may be far off, and count as no values. In our tests, crystals that were too anharmonic mostly came out at 0.4 to 0.9 times their measured conductivities, but CuI at 4 times. The force constants were fitted to the forces in 36 randomly displaced supercells, with Born charges found by perturbation theory with PBEsol+U, on the crystal as relaxed in that, with a U of 3.32 eV on Co.", "By direction, the solution came to 1.32 W/(m K) along a, 1.66 along b and 1.54 along c, and its principal values are 1.18, 1.56 and 1.66. The lowest lies 14° from the normal to b and c.", "The heat capacity is 3.30 MJ/(m³ K). In displacements as large as classical thermal motion's, the cubic forces are 23% of the harmonic ones. The strongest bonds set that figure, which says little of a loosely held atom. Over all the modes, most of which carry little heat, the phonons' widths are on average 30.2% of their frequencies, and would be 8.7% without four-phonon scattering. Four-phonon collisions make 48% of the scattering of those that carry the heat.", "Half of the heat is carried by phonons below 57 cm⁻¹, and nine tenths below 319, in a spectrum that reaches 3625 and whose widest gap runs from 1703 to 3436. Half is carried by free paths of over 1.1 nm, in modes that hold 0.67% of the heat capacity. Half is carried by phonons that are faster than 2.2 km/s, and half by those that live longer than 0.57 ps. These medians follow whichever modes still carry the heat, so more scattering can raise them.", "By frequency, in steps of 100 cm⁻¹ from zero, the shares of the heat are 65, 14, 11, 4, 2 and 0%, with 5% above 600. By branch, counted from the lowest at each wavevector, the first 6 carry 16, 20, 19, 4, 4 and 1%, and the other 78 together 36%.", "These are the 8 modes with the largest shares of the heat on this mesh of 175 wavevectors, each with its number of equivalent wavevectors, its frequency, speed and lifetime, and their joint share: branch 3 at q = (1/7, 0, 2/35), ×2, 45 cm⁻¹, 4.1 km/s, 2.9 ps, 6.9%; branch 2 at q = (1/7, 0, 2/35), ×2, 30 cm⁻¹, 2.8 km/s, 4.2 ps, 4.8%; branch 2 at q = (0, 0, 1/5), ×2, 28 cm⁻¹, 2.7 km/s, 4.5 ps, 4.7%; branch 1 at q = (0, 0, 1/5), ×2, 27 cm⁻¹, 2.8 km/s, 3.2 ps, 3.6%; branch 3 at q = (1/7, 0, −1/7), ×2, 51 cm⁻¹, 5.3 km/s, 0.91 ps, 3.4%; branch 2 at q = (1/7, 1/5, −1/7), ×4, 38 cm⁻¹, 2.8 km/s, 1.4 ps, 2.6%; branch 2 at q = (1/7, 1/5, 2/35), ×4, 42 cm⁻¹, 2.9 km/s, 1.2 ps, 2.5%; branch 3 at q = (0, 1/5, 0), ×2, 50 cm⁻¹, 4.7 km/s, 0.77 ps, 2.4%. The modes nearest Γ also stand for the longer waves that the mesh misses, so their shares, and those of the lowest frequencies, depend on the mesh. The four-phonon rates are sampled at random, so the lifetime and share of a mode that is scattered mostly that way can be far off.", "It would be 24% higher without four-phonon scattering, the same with one isotope of each element, and the same by relaxation times. Tunnelling between modes gives 85% of it, or 1.2 W/(m K), which is left out of the shares of the heat above. Our own correction for the longest sound waves, which phono3py's mesh samples poorly, gives 3% of the conductivity. In grains of 100 nm, whose walls scatter every phonon, it is 1.46 W/(m K), or 99% as much. That includes 1.2 W/(m K) of tunnelling, which was calculated again with the walls' scattering added to the modes' widths. Of the heat in those grains, tunnelling aside, half is carried below 63 cm⁻¹ and nine tenths below 326, and the lowest three branches carry 53%. With tunnelling, the conductivity within such a grain is 1.31 W/(m K) along a, 1.65 along b and 1.53 along c. Tunnelling isn't calculated again for the mean values without four-phonon scattering and with one isotope of each element, but is held at 1.2 W/(m K).", "By the fitted force constants, the lowest optical mode at Γ is 63 cm⁻¹, with 70% of its kinetic energy on O (44% on O3 and 15% on O1) and 27% on Na; and the lowest mode of the waves that double the cell, at q = (1/2, 0, 1/2), is 45 cm⁻¹, with 63% of its kinetic energy on O (50% on O3) and 27% on Co. A mode can be low because its atoms are heavy, so these shares needn't show which atom is held most loosely.", "At 600 K its phonons are strongly damped. Heat then also shifts their frequencies, which is left out, and can change the value by a third or more. The widths and the four-phonon share may be too high, and the conductivity too low, since the crystal has stiff bonds, with phonons up to 3625 cm⁻¹, and where such bonds swing, as in a molecular ion, this method can overstate four-phonon scattering. Hydrogen's zero-point motion is large, and its effect on the force constants is left out. In our test, r²SCAN gave LiH 1.5 times its measured conductivity, and NaH 3 times a pressed pellet's.", "A separate calculation of its harmonic spectrum, by frozen waves, found no imaginary mode at its own wavevectors."]}, "run_times": {"this_property": ["Drawing of randomly displaced supercells: 5 s on 4 vCPUs (AMD EPYC).", "r²SCAN+U single point, 40 runs (spin-polarised): from 29 s (168 atoms, 2 k-points) to 8.1 min (280 atoms, 2 k-points) on 16 vCPUs, summing to 82 min.", "PBEsol+U single point, 3 runs (56 atoms, spin-polarised): from 13 s (24 k-points) to 25 s (80 k-points) on 16 vCPUs (AMD EPYC), summing to 56 s.", "PBEsol+U search for the lowest filling of the orbitals (56 atoms, 6 k-points, spin-polarised, light settings): 5.7 min on 4 vCPUs (AMD EPYC).", "PBEsol+U relaxation (56 atoms, 24 k-points, spin-polarised, 8 steps): 26 s on 16 vCPUs (AMD EPYC).", "PBEsol+U single point with band energies, 2 runs (56 atoms, 80 k-points, spin-polarised): 44 s (bands at 40 k-points) and 58 s (bands at 69 k-points) on 16 vCPUs (AMD EPYC).", "PBEsol+U DFPT permittivity and Born charges with their ground state (56 atoms, 24 k-points, further k-points of its own for the field's response, spin-polarised): 3.6 min on 16 vCPUs (AMD EPYC).", "phono3py and FourPhonon, phonon Boltzmann transport with three-phonon scattering and randomly sampled four-phonon processes, after a fit of force constants to given forces (28 atoms, 175 three-phonon q-points): 7.1 min on 16 vCPUs (AMD EPYC).", "Together these used 26 vCPU-hours."]}}